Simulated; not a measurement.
{"formula": "Mg2SiO4", "space_group": "Fddd", "property": "Bader charges", "method": {"name": "r²SCAN, with Bader's analysis of the density", "program": "our DFT code", "known_error": "In our tests on over 100 crystals, our DFT code's and VASP's mean charges of an element differed by 0.01 e in the median, and by about 0.3 e at most, in perchlorates, where our DFT code's match a calculation with all the electrons."}, "notes": ["A Bader charge is not an oxidation state: in a salt it's usually smaller, and in an alloy it also counts how the atoms share the space.", "Our own script averages the atoms' charges, and gives any maximum of the density on a bond between two like atoms of a non-metal or metalloid to those atoms.", "The remaining notes are on the crystal's structure and ground state.", "The gap in r²SCAN is typically 20 to 30% too narrow, by our tests."], "values": {"mean_charges_e": {"Mg": 1.77, "Si": 3.3, "O": -1.71}, "mean_basin_volumes_Å3": {"Mg": 5.1, "Si": 2.7, "O": 15.0}}, "structure": {"origin_choice": 2, "cell": {"a": 5.826, "b": 9.288, "c": 10.772}, "sites": [["Mg", "16f", 0.125, 0.4319, 0.125], ["Si", "8a", 0.125, 0.125, 0.125], ["O", "32h", 0.0335, 0.2622, 0.4532]], "relaxed_in": "r²SCAN", "starting_structure": "a calculated one from the Alexandria database"}, "ground_state": {"method": "r²SCAN", "program": "our DFT code", "energy_above_hull_meV_per_atom": 96, "magnetic_order": "none"}, "notes_on_the_results": {"notes": ["The remaining notes are on the crystal's structure and ground state.", "The crystal lies 96 meV per atom above another structure of this formula, a measured one (COD 9014297) in space group Pnma."]}, "run_times": {"this_property": ["Our DFT code, r²SCAN single point with Bader charges (14 atoms, 256 k-points): 17 s on 4 vCPUs (AMD EPYC)."]}}